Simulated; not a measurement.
{"formula": "MgV4O10", "space_group": "Pm", "property": "magnetic ordering temperature, exchange couplings and magnons", "method": {"name": "r²SCAN+U (U = 1 eV on V) fit to collinear orders' energies, with a classical Monte Carlo", "program": "The DFT code and UppASD 6.0.2", "known_error": "On oxides and fluorides with a U it was mostly too low, and came within a quarter of the measured ordering temperature for 7 of 9 in our first test but only 1 of 11 in a second, where it gave 0.1 to 2 times the measured one, and it was far too high for a ferromagnetic iodide."}, "notes": ["These values belong to the calculated collinear order, which may well not be the real one, and another order would have others.", "The couplings are from the energies of collinear orders, with the relaxed crystal held. 16 runs were made, in cells of up to 30 atoms. The k-meshes have 30 to 60 points.", "The model leaves out anisotropy, which can hold a collinear order against a small gain.", "The Curie–Weiss temperature is much rougher than an ordering temperature, and can have the wrong sign where couplings compete.", "A coupling's neighbours are the number of such pairs that an atom of its first site has, on average.", "With the same couplings, quantum spins S would have mean-field and Curie–Weiss temperatures (S + 1)/S times as large as these classical ones.", "With a U the couplings and magnons may still be too strong. Classical spins order too low, which can hide that in the temperature.", "An element's sites are numbered as they come in the structure.", "The remaining notes are on the crystal's structure and ground state.", "r²SCAN+U can choose the wrong magnetic order, or give one to a crystal that really has none.", "A U can give moments to a compound with one d electron that really has none, as it does the metal SrVO₃, and VO₂, whose ions really pair."], "caution": "Some of these results are doubtful; see the notes after them.", "structure": {"cell": {"a": 6.23, "b": 3.655, "c": 7.744, "beta": 91.2}, "sites": [["Mg", "1a", 0, 0, 0], ["V", "1a", 0.1381, 0, 0.3646], ["V", "1a", 0.5628, 0, 0.1705], ["V", "1b", 0.0876, 0.5, 0.6712], ["V", "1b", 0.5373, 0.5, 0.5089], ["O", "1a", 0.0879, 0, 0.6105], ["O", "1a", 0.2874, 0, 0.1353], ["O", "1a", 0.4917, 0, 0.4409], ["O", "1a", 0.6699, 0, 0.9809], ["O", "1a", 0.9048, 0, 0.2538], ["O", "1b", 0.0352, 0.5, 0.8873], ["O", "1b", 0.196, 0.5, 0.4131], ["O", "1b", 0.3989, 0.5, 0.694], ["O", "1b", 0.5856, 0.5, 0.2411], ["O", "1b", 0.7898, 0.5, 0.5773]], "relaxed_in": "r²SCAN+U (U = 1 eV on V)", "starting_structure": "a calculated one from the Materials Project"}, "values": {"neel_temperature_K": null, "mean_field_temperature_K": null, "curie_weiss_temperature_K": -78, "model_keeps_the_order": false, "magnon_bandwidth_meV": null, "mean_spins_with_what_they_induce_μB": {"V1": 1.0, "V3": 1.0}, "chief_couplings": [{"pair": "V1–V3", "distance_Å": 3.02, "neighbours": 2, "spins": "half opposed", "J_meV": 5.4}, {"pair": "V1–V3", "distance_Å": 6.59, "neighbours": 2, "spins": "half opposed", "J_meV": 0.15}, {"pair": "V1–V1", "distance_Å": 3.65, "neighbours": 2, "spins": "opposed", "J_meV": -13.4}, {"pair": "V3–V3", "distance_Å": 3.65, "neighbours": 2, "spins": "opposed", "J_meV": -19.4}, {"pair": "V3–V3", "distance_Å": 6.23, "neighbours": 2, "spins": "parallel", "J_meV": 1.5}]}, "ground_state": {"method": "r²SCAN+U", "program": "dft", "energy_above_hull_meV_per_atom": 60, "magnetic_order": "antiferromagnetic"}, "notes_on_the_results": {"notes": ["They are fitted to E = −Σ J e·e over pairs of unit vectors, so a positive J favours parallel spins. There are 7 couplings, out to 6.6 Å, which take in those of longer bonds. Of the couplings, 2 are too small to tell from none, and taken as none. The fit has no separate term for one bond within that reach, at 5.99 Å, so its coupling is either missing or taken in by others. The fit misses the energies by 0.07 meV per spin, where those energies span 40 meV per spin.", "All of one atom's couplings add up to: V1 +26.8, V3 +41.9 meV. In such a sum each counts as positive where it favours this order. In the model, parallel spins lie 27 meV per spin above this order, with the structure held.", "Cooled in UppASD, the model ends in a spiral or canted state, 0.23 meV per spin below this order. That gain is 1.3% of the cooled state's energy. In that state the V1–V3 pairs at 3.02 Å that are opposed in this order have a mean cosine of +0.09, and the V1–V3 pairs at 3.02 Å that are parallel in this order have a mean cosine of +0.09.", "In a classical Monte Carlo (UppASD) the cooled state orders at 21 K, against 162 K in mean field. Since that state isn't the collinear order that was calculated, neither of its temperatures is given as a value. In two directions or three the order has next to no stiffness against a slow twist, since its couplings are weak there, or cancel. The Monte Carlo's figure then rests on what little holds the order together, and on the shape of the sample that was simulated, so it isn't given as a value. Whether and where the real crystal orders would also depend on quantum fluctuations and on the anisotropy, which is left out.", "The remaining notes are on the crystal's structure and ground state.", "Another structure of this formula, one from the Materials Project in space group P-1, lies 40 meV per atom below the crystal."]}, "run_times": {"this_property": ["r²SCAN+U single point, 14 runs (30 atoms, spin-polarised): from 12 s (30 k-points) to 31 s (36 k-points) on 16 vCPUs (AMD EPYC), summing to 4.6 min.", "r²SCAN+U single point, 2 runs (15 atoms, 60 k-points, spin-polarised): 29 s each on 4 vCPUs (AMD EPYC).", "UppASD, classical Heisenberg Monte Carlo temperature scan with the model's ground state (4 spins and 14 couplings per cell, supercells of some thousands of spins): 98 s on 16 vCPUs (AMD EPYC).", "Together these used 1.7 vCPU-hours."]}}